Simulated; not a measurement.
{"formula": "Ag3InF7", "space_group": "Cm", "property": "electric field gradients and quadrupole couplings", "method": {"name": "r²SCAN", "program": "dft", "known_error": "In our tests on 74 crystals, none a known magnet or with a U, 83 quadrupole couplings lay typically 10% from the measured ones, but small ones can be far off, and in four salts with nearly degenerate d orbitals Fe's Mössbauer splittings were mostly 1.6 to 3 times too large."}, "notes": ["The gradients are for atoms at rest. Vzz is the tensor's principal value of largest size. A coupling is the size of eQVzz/h, for the isotope's tabulated quadrupole moment Q (Stone, IAEA, INDC(NDS)-0833, 2021). A site's number counts its element's sites in the structure's order.", "Spin–orbit coupling is left out, which can move the gradients at and beside In. In our tests it moved some heavy elements' by next to nothing, and Bi's in Bi₂Se₃ by over half.", "The gradients are those of the magnetic state, whose order, uneven filling of the orbitals or slight distortion can give a site a gradient or an asymmetry that the structure's symmetry forbids. Where it makes a site's atoms differ, the largest is given. An NQR line leaves out the hyperfine field of that order, which would split it.", "The remaining notes are on the crystal's structure and ground state.", "Without a U, r²SCAN can turn an insulating oxide or halide with moments into a metal.", "r²SCAN can give a metal moments that are too large, or that the real one lacks, and can choose the wrong order."], "caution": "Some of these results are doubtful; see the notes after them.", "values": {"sites": {"Ag1": {"Vzz_1e21_V_per_m2": 5.62, "asymmetry": 0.25}, "Ag2": {"Vzz_1e21_V_per_m2": 5.61, "asymmetry": 0.95}, "In": {"Vzz_1e21_V_per_m2": 3.76, "asymmetry": 0.91, "Vzz_axis": "towards a neighbouring F", "isotope": "115In", "quadrupole_coupling_size_MHz": 70.2, "highest_NQR_line_MHz": 10.9}, "F1": {"Vzz_1e21_V_per_m2": 3.56, "asymmetry": 0.19}, "F2": {"Vzz_1e21_V_per_m2": 6.48, "asymmetry": 0.88}, "F3": {"Vzz_1e21_V_per_m2": 6.75, "asymmetry": 0.63}, "F4": {"Vzz_1e21_V_per_m2": 4.94, "asymmetry": 0.78}, "F5": {"Vzz_1e21_V_per_m2": 7.93, "asymmetry": 0.71}}}, "structure": {"cell": {"a": 7.935, "b": 7.602, "c": 6.657, "beta": 128.29}, "sites": [["Ag", "2a", 0, 0, 0], ["Ag", "4b", 0.0247, 0.2443, 0.5228], ["In", "2a", 0.5081, 0, 0.0496], ["F", "2a", 0.1606, 0, 0.7946], ["F", "2a", 0.4151, 0, 0.315], ["F", "2a", 0.8271, 0, 0.1811], ["F", "4b", 0.1203, 0.2656, 0.2679], ["F", "4b", 0.4384, 0.1955, 0.7798]], "relaxed_in": "r²SCAN", "starting_structure": "a calculated one from the Alexandria database"}, "ground_state": {"method": "r²SCAN", "program": "dft", "energy_above_hull_meV_per_atom": 37, "magnetic_order": "ferromagnetic", "kind_of_order_is_decided_in_this_method": false}, "notes_on_the_results": {"notes": ["By Löwdin's projections, In's p orbital along the axis of Vzz holds 0.34 electrons, and the two across it 0.34 each on average. These counts move charge from anions to cations, so they compare only between sites with like neighbours, and to about 0.03 electron. In our tests an imbalance of under 0.2 electron followed the gradient poorly.", "At Ag1, Ag2, F1, F2, F3, F4 and F5, a coarser mesh of k-points may change the gradient by up to a quarter, or by 0.04 × 10²¹ V/m² where it is small.", "Where the asymmetry is near 1, Vzz's sign and axis say little.", "The remaining notes are on the crystal's structure and ground state.", "The magnetic order is undecided, since the lowest states are too close to rank with confidence.", "The ground state's Fermi level lies about 0.3 eV below a gap of about 1.4 eV, with 1 hole between them for every 11 atoms."]}, "run_times": {"this_property": ["r²SCAN single point with electric field gradients, 2 runs (11 atoms, spin-polarised): 51 s (600 k-points) and 93 s (1,200 k-points) on 16 vCPUs (AMD EPYC).", "r²SCAN single point (11 atoms, 768 k-points, spin-polarised): 85 s on 16 vCPUs (AMD EPYC).", "Together these used 61 vCPU-minutes."]}}